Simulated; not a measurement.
{"step": "SiH2I2* → SiH2I* + I*", "face": "MnP-type RhSi(011)", "about": "Part of a network of reactions for the thermal atomic layer deposition of RhSi on itself. The slab was cut from the crystal at rev-vdW-DF2's lattice (a = 5.570, b = 3.107, c = 6.393 Å), and is 7.0 Å thick, with its lowest 50% of atoms held and Si outermost. In rev-vdW-DF2 it had the lowest surface energy of 38 endings of 9 low-index faces that aren't polar, each in its smallest cell, at chemical potentials midway between those of the film's equilibria with its two neighbouring solids. In rev-vdW-DF2's tests of this slab with Cl, CO and an adatom, a finer k-mesh than the energies' moved an energy of adsorption by up to 0.02 eV (1.2%), and more held layers by 0.05 eV (3.8%), where the percentages are of those energies' mean size. The film is taken to be this form of the crystal, though it may grow in another, or be amorphous.", "method": "Plane-wave PAW DFT in our DFT code. rev-vdW-DF2 made the structures and vibrations, from starts that learned potentials proposed, and r²SCAN+rVV10, optB88-vdW and RPBE are single points on those structures. optB88-vdW is close kin to rev-vdW-DF2, so their agreement shows little, and RPBE has no dispersion, so it binds large fragments too weakly. A star marks what is adsorbed. Each fragment is alone in its cell on a clean face, where a film that grows is crowded and rough. Energies are electronic, with no zero-point energy unless they say so. The slab is Rh48Si48, with its lowest 48 atoms held, in a cell of 1.58 nm² by 25 Å, with a dipole correction. Its k-mesh is 2×2 shifted for structures and 2×2 shifted for energies, which are extrapolated from a Gaussian smearing of 0.2 eV. Each energy had a search for lower electronic states. rev-vdW-DF2's also tested for a magnet, and the other methods have spin only where it found one. Wavenumbers are with the slab held still, so by the reduced mass the stretch of a bond to one of its atoms is too low, by up to about half where that atom is much the lighter. Reactants and products are each at their lowest found, and apart, from runs that aren't among those timed here. For a metal complex that any cycle doses, a whole silane, H2, O2, O3 and N2O, that is only among the forms in which it lands from the gas. Free molecules and solids were relaxed in rev-vdW-DF2 too, in cells and meshes of their own, and each method has one cutoff for them and the slab. Atoms count as bonded within 1.22 times the sum of their covalent radii plus 0.1 Å, and hollows of different stacking aren't told apart.", "search": "The learned potential PET-MAD began 18 scans and 40 guesses with the bonds half made, and refined the lowest. Another learned potential climbed from 32 copies of the lowest tops. DFT tried 2 of the lowest paths, and a lower one may exist. Moves between sites and conformers are taken to be faster than the step. One calculator jumped between all these structures, which is the likely cause of any warning on its trajectory's energy.", "known_errors": ["Against 15 barriers of small molecules on Ru, Rh, Ir and NiAl, derived from measurements (three are those of functionals that match molecular beams, one of them RPBE), the mean absolute error was 0.41 eV (46% of the mean size) in rev-vdW-DF2, 0.50 (55%) in r²SCAN+rVV10, 0.35 (39%) in optB88-vdW and 0.16 (18%) in RPBE. On average rev-vdW-DF2 put the 7 from the gas 0.56 eV (77%) too low, the 5 splittings on the surface 0.29 eV (31%) too low and the 3 recombinations 0.28 eV (22%) too high. In rev-vdW-DF2, 29 differences between them of over 0.2 eV (0.87 on average) were 58% off, and 86% had the right sign. So rev-vdW-DF2 missed our pass mark (0.2 eV and 25%, with differences under 50% off and 85% right in sign). RPBE met it. Trends between faces are barely tested. No measured case had a halogen, a precursor or a large ligand, or was on Mo or a silicide.", "A random 162 steps were searched again on PET-MAD alone, about three times as hard and from another seed. In rev-vdW-DF2 its top was over 0.1 eV lower (about 14% of a typical barrier) in 24, and that much higher in 11. Only 10 of the lower ones were converged saddles that lead to the products, and those were at most 0.5 eV lower.", "As a test of the program alone, VASP made r²SCAN+rVV10 single points on the same structures for 1099 steps of smaller fragments without spin. Its barriers differed from our DFT code's by a mean 0.004 eV (0.6% of their mean size), and by at most 0.03."], "outcome": "The top is a saddle that was converged on DFT's forces, with a negative curvature along its mode. DFT relaxations from its two sides gave the structures before and after it. Those could stop at 0.05 eV/Å, so either may be a shelf and no true minimum.", "top_above_the_reactants_eV": {"rev-vdW-DF2": 0.47, "r²SCAN+rVV10": 0.56, "optB88-vdW": 0.48, "RPBE": 0.63, "range": "0.16 eV, 30% of their mean size (0.09 eV without RPBE)"}, "top_above_the_free_molecule_eV": {"rev-vdW-DF2": -0.3, "r²SCAN+rVV10": -0.27, "optB88-vdW": -0.35, "RPBE": 0.92, "range": "1.27 eV, 276% of their mean size (0.08 eV without RPBE)", "signs": "differ, but only by RPBE's"}, "reaction_energy_eV": {"rev-vdW-DF2": -1.65, "r²SCAN+rVV10": -1.75, "optB88-vdW": -1.5, "RPBE": -1.39, "range": "0.36 eV, 23% of their mean size (0.25 eV without RPBE)", "signs": "agree"}, "rates": {"about": "By transition-state theory, at kT/h over the highest in free energy of the top and the two sides, with no tunnelling, diffusion or count of equivalent paths. Where two fragments meet, a constant is per site, and is to be multiplied by both coverages. The adsorbate's atoms vibrate harmonically on a rigid slab, with imaginary modes and those under 50 cm⁻¹ raised to that, which understates the entropy of what is loosely bound.", "°C": [200, 300, 400], "forward": {"rev-vdW-DF2_zero_point_change_to_the_top_eV": -0.01, "rev-vdW-DF2_prefactor_over_the_top_at_300_°C_per_s": "5.2e+12", "log10_rate_constant_per_s": {"rev-vdW-DF2": [7.8, 8.7, 9.3], "r²SCAN+rVV10": [6.8, 7.9, 8.6], "optB88-vdW": [7.6, 8.6, 9.2], "RPBE": [6.1, 7.3, 8.1], "range": [1.7, 1.4, 1.2], "range_without_RPBE": [1.0, 0.8, 0.7]}}, "backward": {"rev-vdW-DF2_zero_point_change_to_the_top_eV": -0.01, "rev-vdW-DF2_prefactor_over_the_top_at_300_°C_per_s": "1.8e+13", "log10_rate_constant_per_s": {"rev-vdW-DF2": [-9.3, -5.3, -2.5], "r²SCAN+rVV10": [-11.3, -6.9, -3.9], "optB88-vdW": [-7.8, -4.1, -1.5], "RPBE": [-8.2, -4.4, -1.7], "range": [3.5, 2.8, 2.4], "range_without_RPBE": [3.5, 2.8, 2.4]}}, "from_the_gas": {"about": "Of an ideal gas that is trapped at every collision, and then either leaves or takes this step, on 15 sites a nm².", "collisions_per_site_and_s_at_10_Pa": [4800.0, 4400.0, 4000.0], "log10_chance_per_collision": {"rev-vdW-DF2": [-1.3, -1.7, -1.9], "r²SCAN+rVV10": [-1.6, -1.9, -2.1], "optB88-vdW": [-0.9, -1.3, -1.6], "RPBE": [-14.2, -12.4, -11.0], "range": [13.3, 11.1, 9.4], "range_without_RPBE": [0.7, 0.6, 0.5]}}}, "in_rev-vdW-DF2": {"apart": {"SiH2I2*": "I to 1 Rh", "I*": "I to 2 Rh and 1 Si", "SiH2I*": "Si to 2 Rh; H to 1 Rh; I to 1 Si"}, "along_the_path": {"before": {"eV_against_the_top_on_the_structures_mesh": -0.38, "parting_Si2–I5_Å": 2.47, "bonded": "I to 1 Rh (×2)"}, "top": {"eV_against_the_top_on_the_structures_mesh": 0.0, "parting_Si2–I5_Å": 2.59, "bonded": "I to 1 Rh; I to 2 Rh"}, "after": {"eV_against_the_top_on_the_structures_mesh": -1.23, "parting_Si2–I5_Å": 3.61, "bonded": "I to 1 Rh; Si to 1 Si; I to 2 Rh"}}, "at_the_top": {"bonds_to_the_slab_Å": {"I1–Rh(s)": [2.94], "I5–Rh(s)": [2.88, 3.08]}, "own_bonds_Å": {"I1–Si2": 2.52, "Si2–H3": 1.5, "Si2–H4": 1.49, "Si2–I5": 2.59}, "bader_charge_e": 0.07, "bader_charges_e": {"I1": -0.35, "Si2": 1.91, "H3": -0.6, "H4": -0.63, "I5": -0.25}, "work_function_eV": {"clean": 4.84, "with_it": 4.51}, "d_band_centre_of_the_bonded_atoms_when_clean_eV": -2.07, "largest_move_of_a_slab_atom_Å": 0.13, "wavenumbers_cm-1": "167i 29 34 41 56 64 76 201 278 312 506 712 883 2103 2138", "structure_Å": "I1 0.00 0.00 2.40; Si2 1.90 1.55 2.96; H3 3.25 0.90 3.07; H4 1.51 1.95 4.34; I5 1.74 3.96 2.01; Rh(s) 0.74 -0.08 -0.44; Rh(s) 3.04 3.34 -0.71; Rh(s) 0.38 4.36 -0.49"}}, "notes": ["SiH2I2* is taken as it lands from the gas, with no full bond from its Si to the slab. A form with one may be much lower, and may be the one in which it lands on another face.", "In RPBE the reactant lies above the free molecule at this structure, so that method's rates here mean little."], "doubts": ["Some of these results are doubtful; see the notes after them."], "notes_on_the_results": {"doubts": ["On PET-MAD the molecule broke as it landed in 15 of 112 tries, so it probably also has a faster way to split than this one."]}, "run_times": ["a search for a fragment's poses with the learned potential PET-MAD (101 atoms): 701 s on 16 vCPUs (AMD EPYC).", "a search for a step's saddles with the learned potential PET-MAD (101 atoms): 1,775 s on 16 vCPUs (AMD EPYC).", "rev-vdW-DF2 search for a saddle and its ends in our DFT code, with the learned potential PET-MAD choosing the steps, 2 runs (101 atoms): 1,419 to 2,149 s each on 16 vCPUs (Intel Xeon).", "rev-vdW-DF2 relaxation of a slab in our DFT code (96 atoms): 34 s on 16 vCPUs (AMD EPYC).", "rev-vdW-DF2 single point on a slab in our DFT code, with a search for lower electronic states, 3 runs (96 to 101 atoms): 30 to 406 s each on 16 vCPUs (AMD EPYC, Intel Xeon).", "r²SCAN+rVV10 single point on a slab in our DFT code, with a search for lower electronic states, 2 runs (96 to 101 atoms): 138 to 271 s each on 16 vCPUs (AMD EPYC, Intel Xeon).", "optB88-vdW single point on a slab in our DFT code, with a search for lower electronic states, 2 runs (96 to 101 atoms): 26 to 39 s each on 16 vCPUs (AMD EPYC).", "RPBE single point on a slab in our DFT code, with a search for lower electronic states, 2 runs (96 to 101 atoms): 19 to 29 s each on 16 vCPUs (AMD EPYC).", "searches for saddles and their ends with a learned potential, and not DFT (101 atoms): 11 s on one shared H100.", "rev-vdW-DF2 force constants of an adsorbate by finite differences in our DFT code (101 atoms): 1,850 s on 16 vCPUs (Intel Xeon)."]}